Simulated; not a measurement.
{"formula": "YCoRuGa2", "space_group": "I-4m2", "property": "plasma frequency and Fermi velocity", "method": {"name": "r²SCAN", "program": "The DFT code and BoltzTraP2 26.3.1", "known_error": "In our tests on 28 metals, its plasma frequencies missed the measured ones by 13% in the median and were mostly too high, most of all in the magnets Fe and FeSn, at 1.7 and 2.6 times the measured."}, "notes": ["BoltzTraP2 interpolated the bands from 556 irreducible k-points. The sums over the Fermi surface are at 300 K, without spin–orbit coupling. The plasma frequency is Drude's, unscreened. All electrons are taken to have one mean free path λ, which isn't calculated. Correlations that make electrons heavier are left out.", "These are the figures of the magnetic order that is given, and can change much with that order.", "The remaining notes are on the crystal's structure and ground state.", "r²SCAN puts the magnetic metals Cr, Fe and Co too low in energy beside many of their compounds, so one that has been made can seem unstable, most of all where that element is among its competing phases."], "caution": "The crystal's structure or ground state is in some doubt; see the notes after the results.", "values": {"plasma_frequency_eV": 2.19, "rms_fermi_velocity_1e5_m_per_s": 3.04, "resistivity_times_mean_free_path_1e-16_ohm_m2": 33.3, "lowest_plasma_frequency_eV": 1.52, "highest_plasma_frequency_eV": 2.46, "resistivity_times_mean_free_path_along_best_axis_1e-16_ohm_m2": 26.8, "resistivity_times_mean_free_path_along_worst_axis_1e-16_ohm_m2": 63.8, "spin_polarisation_of_current_percent": -4}, "structure": {"cell": {"a": 4.218, "c": 9.573}, "sites": [["Y", "2a", 0, 0, 0], ["Co", "2c", 0, 0.5, 0.25], ["Ru", "2d", 0, 0.5, 0.75], ["Ga", "4e", 0, 0, 0.3669]], "relaxed_in": "r²SCAN", "starting_structure": "a calculated one from the Alexandria database"}, "ground_state": {"method": "r²SCAN", "program": "dft", "energy_above_hull_meV_per_atom": 119, "magnetic_order": "ferrimagnetic"}, "notes_on_the_results": {"notes": ["The plasma frequency is 2.46 eV in the ab plane and 1.52 along c, with a root mean square of 2.19.", "The resistivity times λ is 26.8 × 10⁻¹⁶ Ω m² in the ab plane and 63.8 along c, with a harmonic mean of 33.3.", "The mean plasma frequency is 1.52 eV for the majority spin and 1.58 eV for the minority spin, which add in squares. In these sums the two spins have 0.12 and 0.22 states per eV and atom, with root-mean-square velocities of 3.59 and 2.70 × 10⁵ m/s. With one relaxation time, the current's spin polarisation is 4%, in favour of the minority spin.", "The remaining notes are on the crystal's structure and ground state.", "DFT often gives a metal weak moments that the real one lacks, so this one's may not be real."]}, "run_times": {"this_property": ["r²SCAN single point with band energies (5 atoms, 1,152 k-points, bands at 89 k-points, spin-polarised): 38 s on 4 vCPUs (AMD EPYC).", "r²SCAN single point with band energies, 4 runs (5 atoms, 1,152 k-points, spin-polarised): from 21 s (bands at 264 k-points) to 24 s (bands at 320 k-points) on 16 vCPUs (AMD EPYC), summing to 91 s.", "BoltzTraP2, band interpolation and Boltzmann transport, 3 runs (5 atoms, 13 bands): from 6 s (89 irreducible k-points) to 7 s (556 irreducible k-points) on 4 vCPUs (AMD EPYC), summing to 19 s.", "Together these used 28 vCPU-minutes."]}}